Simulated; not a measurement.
{"formula": "Bi2Se3", "space_group": "P-3m1", "property": "electric field gradients and quadrupole couplings", "method": {"name": "r²SCAN+rVV10", "program": "dft", "known_error": "In our tests on 74 crystals, 83 quadrupole couplings of various elements lay typically 10% from the measured ones, and within 25% four times in five, though small ones can be far off."}, "notes": ["The gradients are for atoms at rest. Vzz is the tensor's principal value of largest size. A coupling is the size of eQVzz/h, for the isotope's tabulated quadrupole moment Q (Stone, IAEA, INDC(NDS)-0833, 2021, and for Bi arXiv:2503.19488). A site's number counts its element's sites in the structure's order. The gradients are calculated with harder PAW data than usual, which can change the gradients at elements other than Bi by about a tenth.", "Spin–orbit coupling is left out, which can move the gradients at and beside Bi. In our tests it moved some heavy elements' by next to nothing, and Bi's in Bi₂Se₃ by over half.", "The remaining notes are on the crystal's structure and ground state.", "The ground state's two gaps alone don't show whether spin–orbit coupling has inverted the bands.", "Without spin–orbit coupling, the gap in r²SCAN+rVV10 of a compound of Pb, Bi or Po can be far wider than the real one, as it is in PbTe and Bi₂Te₃.", "With spin–orbit coupling a gap in r²SCAN+rVV10 is usually too narrow, unless the bands are inverted, so it needn't be nearer the real one than the gap without."], "values": {"sites": {"Bi": {"Vzz_1e21_V_per_m2": 0.78, "asymmetry": 0.0, "Vzz_axis": "along c", "isotope": "209Bi", "quadrupole_coupling_size_MHz": 7.97, "highest_NQR_line_MHz": 1.33}, "Se1": {"Vzz_1e21_V_per_m2": 7.85, "asymmetry": 0.0}, "Se2": {"Vzz_1e21_V_per_m2": -3.46, "asymmetry": 0.0}}}, "structure": {"cell": {"a": 4.137, "c": 9.974}, "sites": [["Bi", "2d", "1/3", "2/3", 0.1941], ["Se", "1a", 0, 0, 0], ["Se", "2d", "1/3", "2/3", 0.65]], "relaxed_in": "r²SCAN+rVV10", "starting_structure": "a calculated one from the Alexandria database"}, "ground_state": {"method": "r²SCAN+rVV10", "program": "dft", "energy_above_hull_meV_per_atom": 0, "magnetic_order": "none"}, "notes_on_the_results": {"notes": ["By Löwdin's projections, Bi's p orbital along the axis of Vzz holds 0.77 electrons, and the two across it 0.78 each on average. These counts move charge from anions to cations, so they compare only between sites with like neighbours, and to about 0.03 electron. In our tests an imbalance of under 0.2 electron followed the gradient poorly.", "The remaining notes are on the crystal's structure and ground state.", "The crystal's relaxation began in space group C2/m with 5 atoms in the primitive cell, and ended within 0.03 Å of the higher symmetry of space group P-3m1."]}, "run_times": {"this_property": ["r²SCAN+rVV10 single point with electric field gradients (5 atoms, 243 k-points, 800 eV cutoff): 22 s on 4 vCPUs (AMD EPYC).", "r²SCAN+rVV10 single point (5 atoms, 243 k-points): 11 s on 4 vCPUs (AMD EPYC).", "Together these used 2.2 vCPU-minutes."]}}